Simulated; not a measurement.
{"formula": "Sr3Cu2In4", "space_group": "C2/m", "property": "electric field gradients and quadrupole couplings", "method": {"name": "r²SCAN", "program": "dft", "known_error": "In our tests on 74 crystals, 83 quadrupole couplings of various elements lay typically 10% from the measured ones, and within 25% four times in five, though small ones can be far off."}, "notes": ["The gradients are for atoms at rest. Vzz is the tensor's principal value of largest size. A coupling is the size of eQVzz/h, for the isotope's tabulated quadrupole moment Q (Stone, IAEA, INDC(NDS)-0833, 2021). A site's number counts its element's sites in the structure's order.", "Spin–orbit coupling is left out, which can move the gradients at and beside In. In our tests it moved some heavy elements' by next to nothing, and Bi's in Bi₂Se₃ by over half."], "caution": "Some of these results are doubtful; see the notes after them.", "values": {"sites": {"Sr1": {"Vzz_1e21_V_per_m2": 2.23, "asymmetry": 0.9, "isotope": "87Sr", "quadrupole_coupling_size_MHz": 16.5, "highest_NQR_line_MHz": 2.55}, "Sr2": {"Vzz_1e21_V_per_m2": 2.38, "asymmetry": 0.44, "isotope": "87Sr", "quadrupole_coupling_size_MHz": 17.6, "highest_NQR_line_MHz": 2.88}, "Cu": {"Vzz_1e21_V_per_m2": 5.91, "asymmetry": 0.03, "Vzz_axis": "at 90° to its shortest bond (to In)", "isotope": "63Cu", "quadrupole_coupling_size_MHz": 31.4, "highest_NQR_line_MHz": 15.7}, "In1": {"Vzz_1e21_V_per_m2": 7.47, "asymmetry": 0.17, "isotope": "115In", "quadrupole_coupling_size_MHz": 139, "highest_NQR_line_MHz": 23.2}, "In2": {"Vzz_1e21_V_per_m2": 11.2, "asymmetry": 0.15, "isotope": "115In", "quadrupole_coupling_size_MHz": 210, "highest_NQR_line_MHz": 34.9}}}, "structure": {"cell": {"a": 11.648, "b": 4.754, "c": 9.454, "beta": 110.64}, "sites": [["Sr", "2a", 0, 0, 0], ["Sr", "4i", 0.3195, 0, 0.3604], ["Cu", "4i", 0.4044, 0, 0.7334], ["In", "4i", 0.0238, 0, 0.3542], ["In", "4i", 0.2611, 0, 0.9125]], "relaxed_in": "r²SCAN", "starting_structure": "a calculated one from the Alexandria database"}, "ground_state": {"method": "r²SCAN", "program": "dft", "energy_above_hull_meV_per_atom": 66, "magnetic_order": "none"}, "notes_on_the_results": {"notes": ["By Löwdin's projections, Cu's d orbitals hold 9.78 electrons, and dxy + dx²−y² − (dxz + dyz)/2 − dz² is −0.05, with z along the axis of Vzz. These counts move charge from anions to cations, so they compare only between sites with like neighbours, and to about 0.03 electron. A positive imbalance makes Vzz more positive, but uneven p orbitals, which aren't counted, often outweigh it.", "At Sr1, Sr2, In1 and In2, a coarser mesh of k-points may change the gradient by up to a quarter, or by 0.04 × 10²¹ V/m² where it is small.", "Where the asymmetry is near 1, Vzz's sign and axis say little."]}, "run_times": {"this_property": ["r²SCAN single point with electric field gradients, 2 runs (9 atoms): 23 s (810 k-points) and 34 s (1,728 k-points) on 16 vCPUs (AMD EPYC).", "r²SCAN single point (9 atoms, 450 k-points): 17 s on 16 vCPUs (AMD EPYC).", "Together these used 20 vCPU-minutes."]}}